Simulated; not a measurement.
{"formula": "NaBH4", "space_group": "P4_2/nmc", "property": "the bulk modulus, at the volume where the RPA's energy is least", "method": {"name": "a repeat of the RPA on the bulk modulus, starting from the crystal as relaxed in r²SCAN", "program": "our DFT code", "as_run": ["Only the RPA's energies were repeated. The cells and the curve's shape are the same in both results."], "by_quantity": ["bulk modulus: RPA"], "the_first_calculation_in_general": "Exact exchange plus correlation in the random-phase approximation (RPA), on r²SCAN's orbitals, at five volumes, without vibrations. The ground state's own method gives the curve's shape. Against measurements listed by Goldzak et al. (2022) and Levämäki et al. (2014), it missed on average by 2% for seven simple insulators, 4% for ten nonmagnetic transition metals and 7% for five soft metals. r²SCAN missed by 3, 8 and 6%. VASP gives the exchange and correlation energies, or our DFT code for a soft metal, and in a check the other repeats them. Our own scripts choose the cells, combine and extrapolate the runs, and fit the curve.", "caveats": ["The error is judged from the energies' scatter and their changes with the settings, and from the error of the volume, on which a modulus depends steeply. It leaves out the RPA's own error.", "At room temperature it is cubic, with its BH₄ ions oriented at random. This is the ordered tetragonal form that it takes when cold."]}, "notes": ["The error is judged from the energies' scatter and their changes with the settings, and from the error of the volume, on which a modulus depends steeply. It leaves out the RPA's own error. The calculations went as far as 48 k-points.", "Only the RPA's energies were repeated. The cells and the curve's shape are the same in both results."], "values": {"bulk_modulus_by_the_RPA_in_GPa": 23}, "structure": {"origin_choice": 2, "cell": {"a": 4.294, "c": 5.802}, "sites": [["Na", "2a", 0.75, 0.25, 0.75], ["B", "2b", 0.75, 0.25, 0.25], ["H", "8g", 0.25, 0.5175, 0.6295]], "relaxed_in": "r²SCAN", "starting_structure": "a calculated one from the Materials Project"}, "notes_on_the_results": {"notes": ["Our DFT code calculated the energy by the RPA, with exact exchange, on r²SCAN's orbitals, at 7.30, 8.07, 8.92, 9.85 and 10.89 Å³ per atom. The cell's shape changes as it does under a slight pressure in r²SCAN. At each volume, r²SCAN relaxed the atoms.", "Bulk modulus by the RPA: 23 ± 4 GPa, at zero pressure and without vibrations. That is at 8.85 Å³ per atom, where its energy is least.", "From the same cells r²SCAN gives 22 GPa, at its own 8.92 Å³ per atom. The two methods' own moduli differ by no more than the error, so this doesn't settle which is the larger.", "At those volumes the RPA's energy lies 27, 6, 0, 7 and 22 meV per atom above the lowest of them, and r²SCAN's figures are 29, 7, 0, 6 and 21.", "r²SCAN's curve is scaled and tilted to fit the RPA's energies, which scatter about it by under 0.1 meV per atom. The symmetry is kept, so nothing here tests whether the crystal is stable."], "on_the_method": {"uncertainty_of_the_calculation": {"bulk modulus": "3.2 GPa"}}}, "run_times": {"this_calculation": ["Our DFT code, r²SCAN single point, 5 runs (12 atoms, 144 k-points, 1,100 eV cutoff): 9 to 16 s each on 4 vCPUs (Intel Xeon), summing to 58 s.", "Our DFT code, RPA@r²SCAN total energy with its ground state, 5 runs (12 atoms, 18 k-points, 400 eV response cutoff): from 2.1 min (687 empty bands) to 6.8 min (839 empty bands) on 16 vCPUs, summing to 19 min.", "Our DFT code, RPA@r²SCAN total energy at reduced cutoffs with its ground state, 10 runs (12 atoms, 200 eV response cutoff): from 32 s (18 k-points, 220 empty bands) to 8.2 min (48 k-points, 297 empty bands) on 16 vCPUs, summing to 33 min.", "Together these used 14 vCPU-hours."]}}